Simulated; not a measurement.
{"formula": "MnB", "space_group": "Pnma", "property": "optical response and colour of a metal", "method": {"name": "r²SCAN", "program": "dft", "known_error": "In our tests on 21 metals, its reflectance near 633 nm missed the measured one by 4 percentage points in the median, but by 19 to 28 in copper, TiN and AuAl₂, and in an earlier test by 38 in VN."}, "notes": ["The spectrum is that of independent particles, without local fields or spin–orbit coupling. The free electrons' damping isn't calculated, but taken as 0.1 eV. The transitions between bands are smeared by 0.1 eV, and their lifetimes, which would smooth peaks and dips, are left out.", "A reflectance is a flat surface's at normal incidence, and the colour is that of its mirror reflection in daylight. They and ε are means over polarisations. The film is free-standing and has that mean ε, and the sunlight is AM1.5G. The sphere is far smaller than the wavelength, and a value for a range is a mean over photon energy.", "These are the figures of the magnetic order that is given, and can change much with that order. The plasma energy and colour can be far off if the moments are false.", "The lowest plasmon is taken as the first energy at which ε₁ rises through zero with an ε₂ under 2, or under 5 if that zero is sharp.", "The remaining notes are on the crystal's structure and ground state.", "r²SCAN can give a metal moments that are too large, or that the real one lacks, and can choose the wrong order."], "values": {"unscreened_plasma_energy_of_free_electrons_eV": 2.79, "polarisation_of_plasmon_and_onset": "none, as they are those of the mean ε", "lowest_plasmon_eV": null, "interband_onset_eV": null, "reflectance_percent": {"450 nm": 52, "550 nm": 58, "633 nm": 59, "650 nm": 59}, "permittivity_at_633_nm": {"ε1": 0.45, "ε2": 27}, "interband_ε2": {"0.5 eV": 45, "0.75 eV": 38, "1 eV": 40, "1.25 eV": 38, "1.5 eV": 35, "2 eV": 26, "3 eV": 13, "5 eV": 11}, "colour_CIELAB": {"L*": 80, "a*": -1, "b*": 5, "C*": 6}, "sunlight_absorbed_by_an_opaque_piece_percent": 42, "daylight_through_a_10_nm_film_percent": 19, "width_of_hyperbolic_range_eV": 0.0, "absorption_of_a_small_sphere_in_water_um2_per_um3": {"400 to 700 nm": 14, "700 to 1350 nm": 3.7}, "mean_interband_ε2_from_800_to_2500_nm": 39}, "structure": {"cell": {"a": 5.485, "b": 2.956, "c": 4.106}, "sites": [["Mn", "4c", 0.1749, 0.25, 0.1223], ["B", "4c", 0.0339, 0.25, 0.6162]], "relaxed_in": "r²SCAN", "starting_structure": "a measured one from the Crystallography Open Database"}, "ground_state": {"method": "r²SCAN", "program": "dft", "energy_above_hull_meV_per_atom": 0, "magnetic_order": "ferromagnetic"}, "notes_on_the_results": {"notes": ["The mean ε₁ first rises through zero at 0.40 eV, but with an ε₂ of 63 that is too damped to count as a plasmon. The mean ε has no plasmon up to 24 eV.", "The mean ε₂ of the transitions between bands is already over 1 at 0.3 eV, the lowest energy that is looked at, so no onset is given.", "At 633 nm, by axis, ε is 4.1 + 33i along a, 6.0 + 22i along b and −8.7 + 26i along c. Depending on the polarisation, it reflects 60% along a, 52% along b and 65% along c, a contrast of 13 points.", "The absorption of a small sphere of it in water has no strong, clear peak between 0.5 and 5 eV, but rises to 45 μm² per μm³ by 5 eV. The sphere's plasmon needs ε₁ near −3.5 and a small ε₂.", "From 1.56 eV to 3.98 eV, ε₁ is negative for one polarisation and positive for another, and that is the widest of several such stretches. But to count as hyperbolic it has to be larger in size than ε₂ in both, and no such range is 0.05 eV wide. Within that stretch it comes nearest at 1.88 eV, where ε is 5.6 + 34i along a, 6.4 + 22i along b and −8.9 + 29i along c."]}, "run_times": {"this_property": ["r²SCAN single point with independent-particle optics (8 atoms, 1,296 k-points, 45 empty bands, spin-polarised): 5.5 min on 16 vCPUs (Intel Xeon)."]}}